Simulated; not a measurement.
{"formula": "NiRh4Ir", "space_group": "Cmc2_1", "property": "relaxed structure and formation energy", "method": {"name": "r²SCAN", "program": "dft", "known_error": "On magnetic metals in our tests, it missed measured formation enthalpies by 0.08 eV per atom and volumes by 2% on average. Its competing phases and elements may have used any of our builds. Put on one zero, their energies agreed within 0.13 meV per atom in nine of ten, but about one magnetic run in fifty ended in another state."}, "notes": ["A learned potential took the relaxation's first steps, and DFT finished it. No distortion of lower symmetry was looked for, except any that an order of spins or orbitals brings, so the crystal may be unstable against one.", "The values with spin–orbit coupling rest on a further run, with no atom moved and the spins started along c. All the others leave it out.", "The hull is built from a list of measured and predicted phases of these elements, in the same method. Most of those were relaxed by a learned potential and then loosely by DFT, which in a few left the potential's cell as it was.", "In our tests the cohesive energies of 22 transition metals missed by 0.4 eV per atom on average, and a compound carries its elements' errors in proportion.", "The states at the Fermi level are averaged over about 0.1 eV.", "A label such as Rh1 counts that element's sites, in the structure's order.", "The formation energy is relative to ferromagnetic fcc Ni, fcc Rh and fcc Ir.", "Our list of phases has no other structure of this formula, so none was compared.", "r²SCAN can give a metal moments that are too large, or that the real one lacks, and can choose the wrong order."], "caution": "Some of these results are doubtful; see the notes after them.", "values": {"formation_energy_eV_per_atom": 0.034, "energy_above_hull_meV_per_atom": 49, "cohesive_energy_eV_per_atom": 5.56, "band_gap_eV": 0.0, "states_at_fermi_level_per_eV_per_atom": 1.25, "unenhanced_sommerfeld_coefficient_mJ_per_K2_per_mol_of_atoms": 2.95, "density_g_per_cm3": 13.65, "volume_Å3_per_atom": 13.44, "magnetic_order": "ferromagnetic", "kind_of_order_is_decided_in_this_method": false, "net_moment_μB_per_formula_unit": 2.41, "formation_energy_with_spin_orbit_eV_per_atom": 0.027, "band_gap_with_spin_orbit_eV": 0.0, "states_at_fermi_level_with_spin_orbit_per_eV_per_atom": 1.27, "dimensions_of_bonding": 3, "is_polar": true, "nearest_neighbours_Å": {"Ni–Rh": 2.61, "Rh–Rh": 2.62, "Rh–Ir": 2.64}, "neighbours": {"Ni": "7 Rh at 2.61 to 2.66 Å, 3 Ir (2 at 2.64 and 1 at 2.68 Å) and 2 Ni at 2.68 Å [cuboctahedron]", "Rh1": "1 Ni at 2.61 Å, 9 Rh at 2.65 to 2.72 Å and 2 Ir at 2.67 Å [anticuboctahedron]", "Rh2": "3 Ir (1 at 2.64 and 2 at 2.65 Å), 2 Ni at 2.64 Å and 7 Rh (2 at 2.68, 3 at 2.70 and 2 at 2.72 Å) [cuboctahedron]", "Rh3": "8 Rh at 2.62 to 2.74 Å, 2 Ni at 2.63 Å and 2 Ir at 2.65 Å [anticuboctahedron]", "Rh4": "10 Rh at 2.62 to 2.74 Å and 2 Ni at 2.66 Å [cuboctahedron]", "Ir": "7 Rh (1 at 2.64, 4 at 2.65 and 2 at 2.67 Å), 3 Ni (2 at 2.64 and 1 at 2.68 Å) and 2 Ir at 2.68 Å [anticuboctahedron]"}, "lowest_mixture_of_other_formulas": [{"formula": "Rh4Ir", "space_group": "I4/m", "share_of_atoms": 0.729, "formation_energy_eV_per_atom": -0.018, "structure_is_from": "Alexandria"}, {"formula": "Ni4Rh", "space_group": "I4/m", "share_of_atoms": 0.208, "formation_energy_eV_per_atom": -0.002, "structure_is_from": "Alexandria"}, {"formula": "Rh2Ir", "space_group": "Immm", "share_of_atoms": 0.062, "formation_energy_eV_per_atom": -0.025, "structure_is_from": "Alexandria"}], "energy_above_that_mixture_meV_per_atom": 49}, "structure": {"cell": {"a": 2.681, "b": 13.899, "c": 8.653}, "sites": [["Ni", "4a", 0, 0.1669, 0], ["Rh", "4a", 0, 0.0564, 0.2438], ["Rh", "4a", 0, 0.169, 0.4973], ["Rh", "4a", 0, 0.3864, 0.2524], ["Rh", "4a", 0, 0.4987, 0.4955], ["Ir", "4a", 0, 0.2777, 0.747]], "relaxed_in": "r²SCAN", "before_relaxation": {"source": "a calculated one from the Alexandria database", "space_group": "Cmc2_1", "cell": {"a": 2.722, "b": 13.973, "c": 8.734}, "sites": [["Ni", "4a", 0, 0.1671, 0], ["Rh", "4a", 0, 0.0562, 0.245], ["Rh", "4a", 0, 0.1695, 0.4965], ["Rh", "4a", 0, 0.3854, 0.2534], ["Rh", "4a", 0, 0.4991, 0.4966], ["Ir", "4a", 0, 0.2791, 0.7445]]}}, "notes_on_the_results": {"notes": ["The magnetic order is undecided, since the lowest states are too close to rank with confidence."]}, "run_times": {"relaxation_and_ground_state": ["The learned potential PET-OMat, first guess at the structure, which DFT may not use (12 atoms): 9 s on 4 vCPUs (AMD EPYC).", "r²SCAN single point, 2 runs (12 atoms): 43 s (270 k-points, light settings) and 52 s (81 k-points, spin-polarised) on 4 vCPUs (Intel Xeon).", "r²SCAN single point, 29 runs (spin-polarised): from 23 s (12 atoms, 270 k-points, light settings) to 2.4 min (24 atoms, 160 k-points, light settings) on 16 vCPUs (Intel Xeon), summing to 33 min.", "r²SCAN relaxation, 4 runs (spin-polarised): from 58 s (12 atoms, 240 k-points, 4 steps) to 2.1 min (24 atoms, 270 k-points, 3 steps) on 16 vCPUs (Intel Xeon), summing to 6.1 min.", "r²SCAN single point with band energies (12 atoms, 540 k-points, bands at 244 k-points, spin-polarised): 2.2 min on 16 vCPUs (Intel Xeon).", "r²SCAN single point with density of states (12 atoms, 144 k-points, 1,152-point k-mesh for the density of states, spin-polarised): 60 s on 16 vCPUs (Intel Xeon).", "r²SCAN+SOC single point with density of states (12 atoms, 144 k-points, 1,152-point k-mesh for the density of states): 2.3 min on 16 vCPUs (Intel Xeon).", "Together these used 12 vCPU-hours."]}}